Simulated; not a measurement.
{"formula": "NaLi2TiBr6", "space_group": "P1", "property": "relaxed structure and formation energy", "method": {"name": "r²SCAN+U+rVV10 (U = 1.4 eV on Ti)", "program": "dft", "known_error": "On oxides and halides with a U in our tests, it missed measured formation enthalpies by 0.03 eV per atom and volumes by 2% on average. Its competing phases and elements may have used any of our builds. Put on one zero, their energies agreed within 0.13 meV per atom in nine of ten, but about one magnetic run in fifty ended in another state."}, "notes": ["A learned potential took the relaxation's first steps, and DFT finished it. No distortion of lower symmetry was looked for, except any that an order of spins or orbitals brings, so the crystal may be unstable against one.", "The hull is built from a list of measured and predicted phases of these elements, in the same method. Most of those were relaxed by a learned potential and then loosely by DFT, which in a few left the potential's cell as it was.", "The energies of the metals with a U, and of O₂, F₂ and Cl₂, each have a shift that is fitted to measured formation enthalpies.", "A label such as Li1 counts that element's sites, in the structure's order.", "The formation energy is relative to bcc Na, bcc Li, Ti's fitted energy and solid Br₂.", "Our list of phases has no other structure of this formula, so none was compared.", "In our tests on five chlorides and bromides, the gap in r²SCAN with a U was up to 1.5 eV too narrow.", "r²SCAN+U+rVV10 can choose the wrong magnetic order, or give one to a crystal that really has none.", "A U can give moments to a compound with one d electron that really has none, as it does the metal SrVO₃, and VO₂, whose ions really pair.", "With a U, an order of the d orbitals can distort a crystal far more than it really does."], "caution": "Some of these results are doubtful; see the notes after them.", "structure": {"cell": {"a": 6.75, "b": 6.764, "c": 7.385, "alpha": 90.24, "beta": 117.11, "gamma": 119.59}, "sites": [["Na", "1a", 0, 0, 0], ["Li", "1a", 0.6059, 0.3013, 0.9105], ["Li", "1a", 0.6259, 0.8168, 0.4377], ["Ti", "1a", 0.9842, 0.4923, 0.4726], ["Br", "1a", 0.1258, 0.2427, 0.6976], ["Br", "1a", 0.1307, 0.4326, 0.2195], ["Br", "1a", 0.4598, 0.8889, 0.6972], ["Br", "1a", 0.5214, 0.0933, 0.2178], ["Br", "1a", 0.7908, 0.6993, 0.2188], ["Br", "1a", 0.8144, 0.5726, 0.6988]], "relaxed_in": "r²SCAN+U+rVV10 (U = 1.4 eV on Ti)", "before_relaxation": {"source": "a calculated one from the Alexandria database", "space_group": "R3", "cell": {"a": 6.896, "c": 19.059}, "sites": [["Na", "3a", 0, 0, 0], ["Li", "3a", 0, 0, 0.19], ["Li", "3a", 0, 0, 0.6976], ["Ti", "3a", 0, 0, 0.5104], ["Br", "9b", 0.0179, 0.3453, 0.1037], ["Br", "9b", 0.0473, 0.6911, 0.2613]]}}, "values": {"formation_energy_eV_per_atom": -1.602, "energy_above_hull_meV_per_atom": 25, "band_gap_eV": 1.65, "gap_is_direct": true, "least_direct_gap_eV": 1.65, "density_g_per_cm3": 3.76, "volume_Å3_per_atom": 24.93, "magnetic_order": "ferromagnetic", "kind_of_order_is_decided_in_this_method": false, "net_moment_μB_per_formula_unit": 1.0, "dimensions_of_bonding": 3, "is_polar": true, "nearest_neighbours_Å": {"Ti–Br": 2.59, "Li–Br": 2.63, "Na–Br": 2.83}, "neighbours": {"Na": "6 Br at 2.83 to 2.96 Å [NaBr₆ octahedron, angles 83 to 99°]", "Li1": "6 Br at 2.66 to 2.84 Å [LiBr₆ octahedron, angles 77 to 98°]", "Li2": "6 Br at 2.63 to 2.82 Å [LiBr₆ octahedron, angles 82 to 96°]", "Ti": "6 Br (2 at 2.59, 2 at 2.60 and 2 at 2.62 Å) [TiBr₆ octahedron, angles 86 to 94°]", "Br1, Br2, Br3, Br4, Br5 and Br6": "1 Ti at 2.59 to 2.62 Å, 2 Li at 2.63 to 2.84 Å and 1 Na at 2.83 to 2.96 Å"}, "shortest_distances_of_other_pairs_Å": {"Li–Ti": 3.53, "Na–Li": 3.53}, "lowest_mixture_of_other_formulas": [{"formula": "LiBr", "space_group": "Fm-3m", "share_of_atoms": 0.4, "formation_energy_eV_per_atom": -1.736, "structure_is_from": "the Materials Project"}, {"formula": "TiBr3", "space_group": "P-1", "share_of_atoms": 0.4, "formation_energy_eV_per_atom": -1.432, "structure_is_from": "the Materials Project"}, {"formula": "NaBr", "space_group": "Fm-3m", "share_of_atoms": 0.2, "formation_energy_eV_per_atom": -1.8, "structure_is_from": "the Materials Project"}], "energy_above_that_mixture_meV_per_atom": 25}, "notes_on_the_results": {"notes": ["The lowest orders that were compared lie within 1 meV per magnetic atom of each other, so in this method the crystal would order only below about 10 K, if at all, unless other pairs of spins couple more strongly.", "The crystal's structure is within 0.1 Å of space group R3.", "The crystal's relaxation began in space group R3 with 10 atoms in the primitive cell, and didn't keep that symmetry.", "Through its 6 Br, Na shares a face with 1 Li, edges with 3 Li, and corners with 3 Li and 6 Ti. Through its 6 Br, Li1 shares a face with 1 Ti, edges with 3 Na, and corners with 6 Li (Li–Br–Li 127 to 139°) and 3 Ti. Through its 6 Br, Li2 shares a face with 1 Na, edges with 3 Ti, and corners with 3 Na and 6 Li (Li–Br–Li 127 to 139°). Through its 6 Br, Ti shares a face with 1 Li, edges with 3 Li, and corners with 6 Na and 3 Li.", "The magnetic order is undecided, since the lowest states are too close to rank with confidence.", "The gap depends on the order: in r²SCAN+U+rVV10 and on the same k-points, another state, with opposed spins and no net moment, has a gap that is 0.15 eV wider.", "Occupations of the d shells' natural orbitals, out of 1 for each spin, with U = 1.4 eV on Ti: Ti, majority 0.99, 0.29, 0.25, 0.10 × 2 and minority 0.24, 0.23, 0.09, 0.08, 0.06.", "The electrons with a U may settle in several states, and this is the lowest that a search found in this cell. The orbitals with a U have less symmetry than the starting structure, and the atoms were free to follow.", "The band gap is direct, at the zone-boundary point k = (0.5, −0.5, 0). Both edges of the gap belong to the majority spin. Here k is in the reciprocal axes of the conventional cell."]}, "run_times": {"relaxation_and_ground_state": ["The learned potential PET-MAD, first guess at the structure, which DFT may not use (10 atoms): 15 s on 4 vCPUs (AMD EPYC).", "r²SCAN+U+rVV10 single point, 13 runs (10 atoms): from 10 s (3×3×3 k-mesh, light settings) to 70 s (36 k-points, spin-polarised, light settings) on 4 vCPUs (Intel Xeon), summing to 8.5 min.", "r²SCAN+U+rVV10 single point, 10 runs (spin-polarised): from 11 s to 48 s (both of those: 20 atoms, 18 k-points, light settings) on 16 vCPUs (Intel Xeon), summing to 3.4 min.", "r²SCAN+U+rVV10 search for the lowest filling of the orbitals, 3 runs (10 atoms, spin-polarised, light settings): from 29 s (12 k-points) to 6.7 min (16 k-points) on 4 vCPUs (Intel Xeon), summing to 11 min.", "r²SCAN+U+rVV10 relaxation, 5 runs (10 atoms, spin-polarised): from 13 s (50 k-points, 5 steps) to 63 s (180 k-points, 2 steps) on 16 vCPUs, summing to 3.4 min.", "r²SCAN+U+rVV10 single point with band energies, 2 runs (10 atoms, 180 k-points, spin-polarised): 54 s (bands at 113 k-points) and 89 s (bands at 8 k-points) on 16 vCPUs (Intel Xeon).", "Together these used 3.7 vCPU-hours."]}}